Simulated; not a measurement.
{"formula": "PrB2O4Cl", "space_group": "P-1", "property": "large polarons", "method": {"name": "r²SCAN, by Fröhlich's model and Feynman's solution of it, from the band masses, the Born charges and the vibrations at Γ", "program": "our DFT code", "known_error": "In our tests on six simple semiconductors and halides, the electrons' coupling lay within 20% of the value that follows from measurements in five (listed by Devreese, arXiv:cond-mat/0004497) and was half of it in CuCl (whose measured phonon we took from memory), and holes, edges of d or f bands and compounds of Pb, Bi or Po weren't tested; none of those tests used our PAW files with 4f in the core."}, "notes": ["With 4f held in the core, the band edges are those of the other electrons, and the real crystal may have a 4f level between them.", "Masses are in electron masses, at the polar phonons' energy from each band edge, and α is the Fröhlich coupling. The model leaves out short-range forces, which can trap a carrier whatever its α.", "Here k is in the reciprocal vectors of the cell that is given.", "The remaining notes are on the crystal's structure and ground state.", "Pr is calculated as trivalent, with its 4f electrons held in the core, so their moment and levels are left out. Its PAW file is pslibrary's, regenerated with an added f projector that was set by agreement with VASP.", "Pr's filled 4f level can really lie above the anions' bands, and narrow the gap greatly.", "The gap in r²SCAN is usually too narrow, unless a real 4f level lies inside it."], "values": {"electron_frohlich_coupling": 5.44, "electron_polaron_binding_meV": 298, "electron_polaron_mass_m_e": null, "hole_frohlich_coupling": 8.12, "hole_polaron_binding_meV": null, "hole_polaron_mass_m_e": null, "mean_longitudinal_polar_phonon_meV": 50}, "structure": {"cell": {"a": 4.218, "b": 6.573, "c": 8.125, "alpha": 82.1, "beta": 89.05, "gamma": 72.12}, "sites": [["Pr", "2i", 0.2118, 0.0321, 0.2215], ["B", "2i", 0.1692, 0.3489, 0.8533], ["B", "2i", 0.4339, 0.4376, 0.1934], ["O", "2i", 0.0956, 0.464, 0.176], ["O", "2i", 0.163, 0.1525, 0.9206], ["O", "2i", 0.3681, 0.7639, 0.7915], ["O", "2i", 0.4823, 0.3726, 0.8175], ["Cl", "2i", 0.1463, 0.2019, 0.5424]], "relaxed_in": "r²SCAN", "starting_structure": "a measured one from the Crystallography Open Database"}, "ground_state": {"method": "r²SCAN", "program": "our DFT code", "energy_above_hull_meV_per_atom": 0, "magnetic_order_without_4f_moments": "none"}, "notes_on_the_results": {"notes": ["ε∞ is 3.25 and ε₀ is 9.32, and 1/ε∞ − 1/ε₀, as a mean over directions, is 0.200. The longitudinal polar modes that screen most lie between 22 and 183 meV. One mean stands for them only roughly.", "Electrons, at a point near k = (0, 0.1, 0.35): the conductivity mass is 1.9, and α uses ⟨√m⟩² = 2.5. Summed over the polar modes, α is 5.44, and with a mean phonon of 50 meV the length √(ħ/2mω) is 5.5 Å. The polaron is bound by 298 meV, and its mass is 19. With the band's anisotropy, the coupling adds to the polaron's mass, to first order, as α = 7.94 would in a round band. By direction and band, the masses run from about 0.72 to 17 or more, so one mass stands for them only roughly. The polaron's mass counts as no value, since at so strong a coupling it rises steeply with any error in α, and the carrier may trap itself.", "Holes, at the zone-boundary point k = (0, 0, 0.5): the conductivity mass is 2.6, and α uses ⟨√m⟩² = 4.9. Summed over the polar modes, α is 8.12, and with a mean phonon of 48 meV the length √(ħ/2mω) is 4.0 Å. The polaron is bound by 478 meV, and its mass is 280. With the band's anisotropy, the coupling adds to the polaron's mass, to first order, as α = 13.62 would in a round band. By direction and band, the masses run from about 0.87 to 61 or more, so one mass stands for them only roughly. The polaron's binding and mass count as no value, since so strongly coupled a carrier may well trap itself and hop, which a large polaron's model doesn't describe. Many carriers would lie further from the edge than the band was followed, so the conductivity mass and the polaron's mass are rough.", "Each band within 0.12 eV of an edge is calculated out to 0.4 Å⁻¹ from it, and interpolated smoothly between the calculated directions. The conductivity mass is from the carriers' mean squared speed in those bands, by Boltzmann's weights. Their kT is set to two fifths of the phonons' energy, so that a parabolic band's current would be carried at that energy.", "For the coupling and the range of masses, a band is taken as a parabola in each direction, which understates α and the polaron's mass where it flattens further out. Where it doesn't reach the phonons' energy, the parabola is fitted where it comes nearest to that, and is rough. In the coupling, a split-off band counts by its Boltzmann factor at 300 K, or is left out if it's over 0.04 eV away and flat in some direction. A polaron's mass is the conductivity mass times the factor that Feynman's whole solution gives for the ellipsoid that best fits its band."]}, "run_times": {"this_property": ["Our DFT code, r²SCAN DFPT Γ-point phonons, permittivity and Born charges with their ground state (16 atoms, 48 k-points): 6.6 min on 16 vCPUs (Intel Xeon).", "Our DFT code, r²SCAN single point with band energies, 2 runs (16 atoms, 48 k-points): 16 s (bands at 189 k-points) and 28 s (bands at 393 k-points) on 16 vCPUs (Intel Xeon).", "Our DFT code, r²SCAN single point with band energies (16 atoms, 48 k-points, bands at 1 k-point): 15 s on 4 vCPUs (Intel Xeon).", "Together these used 2.0 vCPU-hours."]}}